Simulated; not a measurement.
{"formula": "YMgZn10", "space_group": "Pmmm", "property": "plasma frequency and Fermi velocity", "method": {"name": "r²SCAN", "program": "The DFT code and BoltzTraP2 26.3.1", "known_error": "In our tests on 28 metals, its plasma frequencies missed the measured ones by 13% in the median and were mostly too high, most of all in the magnets Fe and FeSn, at 1.7 and 2.6 times the measured."}, "notes": ["BoltzTraP2 interpolated the bands from 3352 irreducible k-points. The sums over the Fermi surface are at 300 K, without spin–orbit coupling. The plasma frequency is Drude's, unscreened. All electrons are taken to have one mean free path λ, which isn't calculated. Correlations that make electrons heavier are left out."], "structure": {"cell": {"a": 4.192, "b": 5.137, "c": 9.048}, "sites": [["Y", "1a", 0, 0, 0], ["Mg", "1g", 0, 0.5, 0.5], ["Zn", "1d", 0.5, 0, 0.5], ["Zn", "1f", 0.5, 0.5, 0], ["Zn", "2q", 0, 0, 0.3437], ["Zn", "2r", 0, 0.5, 0.185], ["Zn", "4v", 0.5, 0.2434, 0.2427]], "relaxed_in": "r²SCAN", "starting_structure": "a calculated one from the Alexandria database"}, "values": {"plasma_frequency_eV": 5.27, "rms_fermi_velocity_1e5_m_per_s": 8.33, "resistivity_times_mean_free_path_1e-16_ohm_m2": 15.9, "lowest_plasma_frequency_eV": 4.32, "highest_plasma_frequency_eV": 6.34, "resistivity_times_mean_free_path_along_best_axis_1e-16_ohm_m2": 11.9, "resistivity_times_mean_free_path_along_worst_axis_1e-16_ohm_m2": 22.4}, "ground_state": {"method": "r²SCAN", "program": "dft", "energy_above_hull_meV_per_atom": 56, "magnetic_order": "none"}, "notes_on_the_results": {"notes": ["The plasma frequency is 6.34 eV along a, 4.94 along b and 4.32 along c, with a root mean square of 5.27. On their own k-mesh, these sums have 0.25 states per eV and atom at the Fermi level.", "The resistivity times λ is 11.9 × 10⁻¹⁶ Ω m² along a, 16.7 along b and 22.4 along c, with a harmonic mean of 15.9."]}, "run_times": {"this_property": ["r²SCAN single point with band energies, 10 runs (12 atoms, 252 k-points): from 14 s (bands at 80 k-points) to 46 s (bands at 1,676 k-points) on 16 vCPUs (AMD EPYC), summing to 4.6 min.", "BoltzTraP2, band interpolation and Boltzmann transport, 4 runs (12 atoms, 6 bands): from 10 s (80 irreducible k-points) to 17 s (1,215 irreducible k-points) on 4 vCPUs (Intel Xeon), summing to 51 s.", "BoltzTraP2, band interpolation and Boltzmann transport (12 atoms, 6 bands, 3,352 irreducible k-points): 63 s on 32 vCPUs (AMD EPYC).", "Together these used 1.8 vCPU-hours."]}}